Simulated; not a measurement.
{"formula": "C3H9AlCl3P", "space_group": "P2_1/m", "property": "Bader charges", "method": {"name": "r²SCAN+rVV10, with Bader's analysis of the density", "program": "our DFT code", "known_error": "In our tests on over 100 crystals, our DFT code's and VASP's mean charges of an element differed by 0.01 e in the median, and by about 0.3 e at most, in perchlorates, where our DFT code's match a calculation with all the electrons."}, "notes": ["A Bader charge is not an oxidation state: in a salt it's usually smaller, and in an alloy it also counts how the atoms share the space.", "Our own script averages the atoms' charges, and gives any maximum of the density on a bond between two like atoms of a non-metal or metalloid to those atoms.", "The remaining notes are on the crystal's structure and ground state.", "In a crystal of molecules, the gap in r²SCAN+rVV10 was typically 35 to 45% narrower than by G₀W₀ in our tests."], "values": {"mean_charges_e": {"Al": 2.4, "C": -0.72, "P": 1.53, "H": 0.08, "Cl": -0.83}, "mean_basin_volumes_Å3": {"Al": 4.9, "C": 13.1, "P": 13.8, "H": 6.6, "Cl": 34.8}}, "structure": {"cell": {"a": 6.304, "b": 10.091, "c": 7.616, "beta": 113.31}, "sites": [["Al", "2e", 0.0873, 0.25, 0.0733], ["C", "2e", 0.7654, 0.25, 0.5761], ["C", "4f", 0.2011, 0.1072, 0.7021], ["P", "2e", 0.0599, 0.25, 0.7505], ["H", "2e", 0.7622, 0.25, 0.4318], ["H", "4f", 0.1201, 0.0167, 0.7237], ["H", "4f", 0.1905, 0.1114, 0.5555], ["H", "4f", 0.3236, 0.662, 0.405], ["H", "4f", 0.3819, 0.1066, 0.8013], ["Cl", "2e", 0.7485, 0.25, 0.0738], ["Cl", "4f", 0.2736, 0.0757, 0.2086]], "relaxed_in": "r²SCAN+rVV10", "starting_structure": "a calculated one from the Materials Project"}, "ground_state": {"method": "r²SCAN+rVV10", "program": "our DFT code", "energy_above_hull_meV_per_atom": 0, "magnetic_order": "none"}, "run_times": {"this_property": ["Our DFT code, r²SCAN+rVV10 single point with Bader charges (34 atoms, 108 k-points): 16 s on 16 vCPUs (AMD EPYC)."]}}